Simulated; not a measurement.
{"formula": "HgSe", "space_group": "P3_221", "property": "point defect", "of": {"defect": "N on Se's site"}, "method": {"name": "r²SCAN+rVV10 supercell at one k-point, searched from several starting structures in PBEsol, corrected for its size, and set against HSE06's band edges", "program": "VASP 6.6.1, with our DFT code for the band edges and the permittivity, and pydefect 0.10.1 for the correction", "known_error": "Twenty-four acceptors' levels were 0.26 eV from measured ones on average, and mostly too deep; formation energies were 0.5 eV off for Schottky and Frenkel pairs, nearly all in halides, and a like calculation of neutral oxygen vacancies was 0.8 eV off."}, "notes": ["Charges from +3 to −1 were calculated, in a supercell of 54 atoms whose images lie 12.3 Å apart. There, at one mean-value k-point, away from Γ, VASP relaxed 15 defect structures with PBEsol, and then, with r²SCAN+rVV10, the best at each charge that the defect held. A relaxation stops, often at its first step in the second functional, once it is predicted to gain under 4 meV more in the first or 8 meV in the second, and that gain is counted. One that runs out of steps may have up to 50 meV left. The size correction (after Kumagai and Oba) uses a static permittivity of 20 to 29 by axis.", "Only the nearest neighbours are listed, so longer bonds may be left out.", "The remaining notes are on the crystal's structure and ground state.", "Without spin–orbit coupling, a narrow gap in r²SCAN+rVV10 of a compound of Sb, Te, Hg or Tl can be too wide as well as too narrow."], "caution": "Some of these results are doubtful; see the notes after them.", "values": {"stable_charges": null, "transition_levels": null, "formation_energy_with_fermi_level_at_valence_band_top_eV": null, "formation_energy_with_fermi_level_in_mid_gap_eV": null}, "structure": {"cell": {"a": 4.299, "c": 9.793}, "sites": [["Hg", "3a", 0.3041, 0, "2/3"], ["Se", "3b", 0.4857, 0, "1/6"]], "relaxed_in": "r²SCAN+rVV10", "starting_structure": "a calculated one from the Materials Project"}, "ground_state": {"method": "r²SCAN+rVV10", "program": "our DFT code", "energy_above_hull_meV_per_atom": 0, "magnetic_order": "none"}, "notes_on_the_results": {"notes": ["The band edges are HSE06's, by our DFT code, 1.4 eV apart. Aligned by the mean electrostatic potential, HSE06's valence-band top lies 0.24 eV below r²SCAN+rVV10's, and its conduction-band bottom 0.16 eV above r²SCAN+rVV10's, whose gap is 1.02 eV with the supercell's settings. These values leave out spin–orbit coupling, which narrows the ground state's gap by 0.02 eV. Unless it is said below, a deep level stays put while those edges move, so its depth changes by that edge's shift.", "The defect's levels aren't settled, since at a charge of +3 the whole cell rearranged. Started from the same rearrangement, the perfect supercell gains nothing that matters in PBEsol, so the rearrangement is the defect's own, and reaches too far for this cell.", "The study goes on without counting those runs of the defect, so none of the numbers below is settled. That leaves no calculated state at a charge of +3, though one there may be stable. It may lie far lower, so any formation energy below may be far too high, and any charge beyond those that were calculated is a guess. As the Fermi level rises through the gap, the defect's charge goes from +2 to +1, then −1. (+2/+1) lies 0.36 eV above the valence-band top and 1.06 eV below the conduction-band bottom. (+1/−1) lies 0.41 eV above the valence-band top and 1.01 eV below the conduction-band bottom. It takes more than one electron at once (negative U), and there the charge 0 lies 0.36 eV higher by a hydrogen-like estimate. A missing state could only deepen the acceptor level.", "At a charge of −1, it has 4 Hg at 2.12 to 2.52 Å, where Se had 2 Hg at 2.52 Å, and lies 0.5 Å off the site, and one Hg atom has moved 1.3 Å towards the defect's site. At a charge of +1, it has 1 Se at 1.90 Å and 2 Hg at 2.16 to 2.20 Å, where Se had 2 Hg at 2.52 Å, and lies 0.9 Å off the site, and one Se atom has moved 1.2 Å towards the defect's site. At a charge of +2, with one unpaired electron and 63% of the atoms' spin on one N, it has 1 Se at 1.82 Å and 2 Hg at 2.18 to 2.23 Å, where Se had 2 Hg at 2.52 Å, and lies 1.2 Å off the site, and one Se atom has moved 1.2 Å towards the defect's site.", "Formation energy, not settled: 3.95 eV with the Fermi level in mid-gap (3.48 eV at the valence-band top and 3.24 eV at the conduction-band bottom), under the conditions of growth that favour the defect most, with chemical potentials, counted from the elements at 0 K, of −1.03 eV for N and −0.51 eV for Se, in equilibrium with elemental Hg and N₂ gas at 1000 K and 1 bar.", "At a charge of +3 at least one starting structure didn't settle, or rearranged the whole cell, and is left out.", "These further numbers aren't settled. A state at a charge of +3 isn't counted, since the whole cell rearranged. If it is counted, then by r²SCAN+rVV10's own states, at +3, +2, +1 and −1, the uncounted state at a charge of +3 misses being stable by 0.20 eV."]}, "run_times": {"this_property": ["Our DFT code, r²SCAN single point, 2 runs (6 atoms): 6 s (81 k-points) and 8 s (243 k-points) on 4 vCPUs.", "Our DFT code, r²SCAN single point with band energies, 5 runs (6 atoms): from 3 s (81 k-points, bands at 19 k-points) to 16 s (81 k-points, bands at 69 k-points) on 4 vCPUs, summing to 39 s.", "Our DFT code, HSE06 single point with band energies (6 atoms, 144 k-points, bands at 2 k-points): 47 s on 16 vCPUs (AMD EPYC).", "Our DFT code, r²SCAN DFPT Γ-point phonons, permittivity and Born charges with their ground state (6 atoms, 196 k-points, further k-points of its own for the field's response): 79 s on 4 vCPUs (AMD EPYC 9R45).", "pydefect, finite-size charge corrections, 15 runs: 2 to 3 s each on 4 vCPUs, summing to 31 s.", "Its runs, timed or not, include those on the perfect crystal, and any on an element, but not those behind its hull of competing phases."]}}